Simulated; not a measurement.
{"material": "amorphous SiO₂/largely crystalline HfO₂ with an oxide layer of 50% Dy and 50% Nb", "family": "dipole layers between amorphous silica and largely crystalline hafnia", "design": {"dopant": "Dy", "codopant": "Nb", "share": 50}, "added_cations_1e14_per_cm2": {"Dy": 3.63, "Nb": 3.63}, "method": "Learned potentials made this structure. NEP89 quenched the two films, and PET-MAD relaxed them, and then, with every mass set to 25 u, melted the middle of the stack at 5000 K, held it at 3200 K for 4.5 ps, cooled it to 1400 K in 9 ps and then to 100 K, and relaxed it. r²SCAN in our DFT code at 500 eV (PAW, Γ point, dipole correction) then relaxed it for up to 12 steps, towards 0.12 eV/Å. Atoms tagged 0 stayed where the potentials put them, and those tagged 2 moved as one body. The undoped stacks' and crystalline oxides' values were calculated beforehand in our DFT code, with the same PAW files. A threshold shift is the vacuum step of a blank, which is the same stack with a layer of HfO₂, less this stack's. The learned potential is poor for open 4f shells, so it melted Y in place of Dy, and only the DFT relaxation tells the two apart. There Dy is trivalent, with its 4f electrons held in the core, so their levels are left out of the gap.", "check_against_measurements": "This method missed its check: for six elements, differences between mean shifts were 0.32 V off, where 0.25 was allowed and predicting no change gives 0.44. That supports a large change's direction, and not its size. The other quantities are unchecked. Measured with Dy alone, in other stacks: about −0.25 V from a 1 nm cap, of which an unknown share reached the interface (Van Elshocht et al., Journal of Vacuum Science and Technology B 27, 209, 2009). No measured shift was compared for Nb.", "limits": "There is no silicon channel, gate metal or fixed charge, and the layer was put at the interface by hand. The potentials have no explicit long-range electrostatics. PET-MAD's energies favour large dipoles more than r²SCAN's do, so it probably exaggerates differences between layers. The slab's free faces can set its gap. The melt's height is fixed by an assumed volume for each oxide, which the added thickness mostly repeats.", "note": "This is one small glass. Its step scatters from glass to glass by 0.6 to 1.2 V, depending on the layer, so only the mean of many is a prediction. A state's shares are as our DFT code divides it among the atoms, and another division would give other shares.", "caution": "Some of these results are doubtful; see the notes after them.", "zero_of_the_shifts": "The blank only adds HfO₂ to HfO₂, which should shift nothing, yet its vacuum step lies 0.26 ± 0.05 V from that of the stack with no layer, for an unknown cause. So the zero of these shifts is unsure by about that much, and those from the blank were mostly more negative than the measured ones.", "threshold_shift_of_all_cells_V": {"mean": -0.308, "standard_error": 0.074, "cells": 126, "mean_from_the_stack_with_no_layer": -0.041}, "r2SCAN": {"vacuum_step_hafnia_less_silica_eV": -0.576, "slab_gap_eV": 3.888, "highest_filled_state_shares": {"O": 0.95, "Si": 0.0, "Hf": 0.04, "Nb": 0.0, "Dy": 0.0}, "lowest_empty_state_shares": {"O": 0.38, "Si": 0.02, "Hf": 0.0, "Nb": 0.6, "Dy": 0.0}, "threshold_shift_V": -1.046, "largest_force_left_eV_per_angstrom": 0.898, "dopants": {"Dy": {"effective_coordination_number": 4.88, "oxygen_bond_angstrom": 2.224, "share_of_its_oxygens_on_Si": 0.25, "share_of_its_oxygens_on_Hf": 0.5}, "Nb": {"effective_coordination_number": 4.04, "oxygen_bond_angstrom": 1.882, "share_of_its_oxygens_on_Si": 0.22, "share_of_its_oxygens_on_Hf": 0.44}}, "Si_O_Si_bridges": 44, "oxygens_on_one_Si": 8, "O_O_bonds": 0}, "structure_from_the_learned_potentials": {"cell_angstrom": [10.5, 10.5, 29.0], "elements": "O Si O Si O O O Si Si Si Si O O O O O O O Si O O O O O O O O Si Si O O O Si Si Si Si O O O O O Si O Si Si O O Si O O O Si Si Si O O Si O O O O O O O O O O Si Si O O Si O O O O Hf O Hf O Hf O O O O O O O Hf O O O O Hf O Hf Hf Hf Hf Hf O O O O O O O O Hf Hf O O O O O O O O Hf Hf O O Hf O Hf O O Hf O Hf O Hf O O Hf O Hf O Hf Hf O Hf O O O O Nb O O Nb O Dy O O Dy O Dy O Dy O O O O O O O Nb Nb", "tags": "111000110111011110001100110111010010110011110001111000000001000001000001122112111111121221121221221122221211112111222112122222222112112122121122111111111111111111111111", "positions_angstrom": [[8.487, 6.028, 11.737], [3.192, 2.127, 11.971], [6.98, 2.496, 9.857], [8.991, 2.382, 6.146], [5.299, 9.043, 7.046], [9.316, 6.219, 5.06], [2.144, 1.482, 12.97], [8.504, 0.231, 11.218], [4.609, 7.704, 7.629], [2.186, 4.857, 11.173], [7.724, 2.922, 11.246], [1.601, 10.295, 9.932], [9.418, 9.768, 7.408], [9.926, 10.113, 11.678], [7.126, 5.382, 9.59], [3.078, 6.281, 11.279], [4.355, 5.171, 9.347], [3.86, 3.095, 7.934], [1.38, 1.75, 6.505], [6.755, 5.609, 5.053], [3.021, 3.781, 12.045], [4.551, 7.7, 9.282], [10.026, 8.776, 5.059], [5.055, 3.831, 5.794], [6.771, 4.085, 11.922], [8.748, 0.696, 9.666], [8.08, 2.36, 7.5], [4.429, 6.46, 10.327], [9.716, 5.141, 11.019], [0.682, 5.202, 11.681], [10.437, 7.407, 7.258], [8.034, 1.572, 12.087], [5.292, 5.45, 5.726], [2.692, 6.386, 6.078], [2.591, 0.826, 9.215], [8.342, 5.941, 8.686], [5.673, 6.43, 11.427], [9.731, 5.611, 9.469], [0.071, 2.704, 6.419], [8.96, 0.892, 5.442], [2.002, 4.36, 9.628], [0.62, 9.356, 10.797], [9.181, 3.608, 11.035], [7.163, 9.312, 15.155], [9.948, 10.167, 5.91], [8.339, 5.241, 7.245], [8.464, 3.611, 5.227], [7.621, 1.462, 8.765], [7.129, 9.853, 11.361], [6.5, 7.966, 14.536], [4.74, 1.606, 12.304], [4.161, 2.634, 6.412], [5.199, 0.071, 7.56], [8.218, 5.172, 5.626], [0.951, 0.298, 5.907], [2.693, 2.35, 5.74], [10.4, 7.28, 5.627], [2.547, 5.174, 7.171], [3.906, 0.121, 8.539], [10.3, 8.522, 9.677], [8.208, 7.57, 8.527], [5.4, 6.366, 7.093], [3.919, 6.022, 5.043], [6.625, 0.3, 8.268], [1.715, 1.569, 8.069], [3.051, 1.833, 10.379], [4.995, 1.237, 6.434], [9.597, 8.398, 8.258], [3.162, 4.442, 8.498], [3.12, 7.67, 6.972], [1.366, 6.71, 5.226], [7.012, 5.543, 11.194], [5.365, 1.041, 18.382], [1.767, 9.798, 23.952], [1.768, 6.3, 23.957], [8.016, 2.865, 20.011], [3.881, 4.499, 19.767], [1.765, 2.797, 23.953], [6.719, 9.815, 18.614], [0.078, 6.344, 20.256], [3.933, 0.911, 19.875], [2.525, 4.715, 18.149], [2.821, 2.642, 19.547], [5.229, 8.159, 18.398], [2.751, 6.312, 20.054], [4.172, 4.55, 21.943], [7.988, 4.482, 17.9], [9.421, 4.555, 21.942], [2.918, 8.048, 23.528], [5.358, 9.827, 20.285], [8.109, 9.812, 20.086], [9.425, 8.047, 21.944], [2.729, 9.714, 20.133], [2.914, 1.048, 23.525], [6.693, 1.05, 22.14], [1.3, 6.328, 18.568], [0.332, 9.798, 22.423], [5.582, 6.299, 22.427], [3.853, 8.029, 19.869], [9.175, 8.049, 19.804], [9.418, 1.054, 21.94], [1.447, 4.55, 22.138], [9.458, 9.802, 23.891], [9.456, 2.802, 23.893], [5.285, 6.381, 20.261], [9.46, 6.299, 23.899], [1.92, 9.192, 14.365], [0.028, 6.162, 16.559], [1.337, 9.784, 18.484], [9.157, 4.518, 19.903], [6.697, 4.551, 22.137], [10.431, 3.15, 16.284], [0.063, 2.855, 20.293], [5.445, 4.537, 18.542], [4.168, 1.049, 21.943], [7.019, 6.299, 23.956], [4.209, 9.8, 23.901], [1.494, 8.421, 11.732], [6.572, 2.776, 18.538], [8.164, 1.05, 23.525], [0.924, 9.979, 16.516], [4.209, 6.297, 23.896], [8.168, 8.049, 23.527], [1.452, 8.049, 22.137], [2.914, 4.547, 23.527], [7.016, 2.801, 23.954], [6.699, 8.048, 22.139], [5.578, 2.801, 22.427], [7.018, 9.798, 23.954], [9.302, 1.096, 19.801], [0.066, 9.801, 20.232], [5.58, 9.798, 22.428], [7.875, 1.065, 18.272], [2.577, 2.37, 16.5], [0.329, 2.8, 22.424], [3.93, 0.304, 15.297], [8.166, 4.55, 23.526], [1.443, 1.049, 22.136], [1.297, 2.966, 18.15], [0.331, 6.3, 22.427], [5.283, 2.716, 20.276], [6.462, 6.39, 18.54], [4.174, 8.055, 21.946], [4.206, 2.799, 23.895], [3.134, 0.327, 17.992], [8.743, 9.208, 15.266], [2.397, 7.743, 13.354], [3.89, 7.027, 14.397], [5.644, 2.666, 16.551], [9.384, 4.665, 16.481], [2.618, 7.929, 17.974], [4.432, 8.225, 16.281], [4.42, 9.207, 12.517], [7.77, 8.051, 18.271], [6.154, 5.924, 14.661], [0.068, 8.096, 18.289], [1.721, 0.834, 14.968], [0.019, 4.56, 18.414], [0.067, 8.21, 15.655], [0.382, 1.149, 18.458], [6.284, 9.648, 16.511], [8.03, 6.22, 19.94], [6.655, 0.006, 14.113], [8.181, 5.059, 15.132], [1.049, 6.805, 14.033], [5.697, 6.402, 16.607], [5.666, 10.437, 12.539], [4.238, 1.448, 16.695]]}, "structure_after_r2SCAN": {"cell_angstrom": [10.5, 10.5, 29.0], "elements": "O Si O Si O O O Si Si Si Si O O O O O O O Si O O O O O O O O Si Si O O O Si Si Si Si O O O O O Si O Si Si O O Si O O O Si Si Si O O Si O O O O O O O O O O Si Si O O Si O O O O Hf O Hf O Hf O O O O O O O Hf O O O O Hf O Hf Hf Hf Hf Hf O O O O O O O O Hf Hf O O O O O O O O Hf Hf O O Hf O Hf O O Hf O Hf O Hf O O Hf O Hf O Hf Hf O Hf O O O O Nb O O Nb O Dy O O Dy O Dy O Dy O O O O O O O Nb Nb", "tags": "111000110111011110001100110111010010110011110001111000000001000001000001122112111111121221121221221122221211112111222112122222222112112122121122111111111111111111111111", "positions_angstrom": [[8.46, 6.029, 11.718], [3.13, 2.089, 11.911], [6.964, 2.497, 9.852], [8.991, 2.382, 6.146], [5.299, 9.043, 7.046], [9.316, 6.219, 5.06], [2.045, 1.362, 12.81], [8.479, 0.238, 11.187], [4.609, 7.704, 7.629], [2.155, 4.845, 11.167], [7.704, 2.917, 11.246], [1.581, 10.289, 9.901], [9.418, 9.768, 7.408], [9.892, 10.106, 11.655], [7.116, 5.381, 9.571], [3.037, 6.272, 11.233], [4.356, 5.168, 9.335], [3.86, 3.095, 7.934], [1.38, 1.75, 6.505], [6.755, 5.609, 5.053], [2.951, 3.743, 12.04], [4.523, 7.696, 9.274], [10.026, 8.776, 5.059], [5.055, 3.831, 5.794], [6.743, 4.082, 11.905], [8.768, 0.732, 9.649], [8.08, 2.36, 7.5], [4.405, 6.455, 10.318], [9.692, 5.14, 11.027], [0.658, 5.209, 11.692], [10.437, 7.407, 7.258], [8.015, 1.565, 12.078], [5.292, 5.45, 5.726], [2.692, 6.386, 6.078], [2.58, 0.814, 9.201], [8.342, 5.941, 8.686], [5.65, 6.417, 11.398], [9.723, 5.601, 9.474], [0.071, 2.704, 6.419], [8.96, 0.892, 5.442], [1.988, 4.373, 9.614], [0.624, 9.367, 10.809], [9.161, 3.606, 11.043], [6.822, 9.122, 15.058], [9.948, 10.167, 5.91], [8.339, 5.241, 7.245], [8.464, 3.611, 5.227], [7.617, 1.469, 8.765], [7.097, 9.87, 11.241], [5.978, 7.817, 14.577], [4.679, 1.573, 12.213], [4.161, 2.634, 6.412], [5.199, 0.071, 7.56], [8.218, 5.172, 5.626], [0.951, 0.298, 5.907], [2.693, 2.35, 5.74], [10.4, 7.28, 5.627], [2.547, 5.174, 7.171], [3.906, 0.121, 8.539], [10.326, 8.502, 9.677], [8.208, 7.57, 8.527], [5.4, 6.366, 7.093], [3.919, 6.022, 5.043], [6.625, 0.3, 8.268], [1.715, 1.569, 8.069], [3.026, 1.87, 10.31], [4.995, 1.237, 6.434], [9.597, 8.398, 8.258], [3.162, 4.442, 8.498], [3.12, 7.67, 6.972], [1.366, 6.71, 5.226], [6.99, 5.538, 11.174], [5.208, 0.983, 18.188], [1.569, 9.681, 23.78], [1.57, 6.183, 23.785], [7.846, 2.747, 19.908], [3.676, 4.362, 19.632], [1.567, 2.68, 23.781], [6.527, 9.715, 18.473], [-0.101, 6.246, 20.068], [3.755, 0.788, 19.67], [2.357, 4.589, 17.991], [2.654, 2.492, 19.313], [5.062, 8.008, 18.251], [2.566, 6.175, 19.908], [3.974, 4.433, 21.771], [7.821, 4.347, 17.788], [9.223, 4.438, 21.77], [2.72, 7.932, 23.356], [5.164, 9.721, 20.094], [7.927, 9.69, 19.932], [9.227, 7.931, 21.772], [2.542, 9.62, 19.861], [2.716, 0.931, 23.353], [6.495, 0.934, 21.968], [1.136, 6.186, 18.407], [0.134, 9.681, 22.251], [5.384, 6.182, 22.255], [3.654, 7.899, 19.701], [9.005, 7.949, 19.622], [9.22, 0.937, 21.768], [1.249, 4.433, 21.966], [9.26, 9.685, 23.719], [9.258, 2.685, 23.721], [5.095, 6.299, 20.127], [9.262, 6.183, 23.727], [2.884, 9.02, 14.623], [-0.104, 5.946, 16.414], [1.19, 9.668, 18.204], [8.991, 4.395, 19.741], [6.499, 4.434, 21.965], [10.199, 2.992, 16.143], [-0.118, 2.7, 20.12], [5.291, 4.424, 18.518], [3.97, 0.932, 21.771], [6.821, 6.182, 23.784], [4.011, 9.684, 23.729], [1.55, 8.563, 11.812], [6.426, 2.68, 18.456], [7.966, 0.933, 23.353], [0.775, 9.77, 16.175], [4.011, 6.18, 23.724], [7.97, 7.932, 23.355], [1.254, 7.932, 21.965], [2.716, 4.43, 23.355], [6.818, 2.685, 23.782], [6.501, 7.931, 21.967], [5.38, 2.684, 22.255], [6.82, 9.681, 23.782], [9.162, 0.965, 19.632], [-0.099, 9.672, 20.014], [5.382, 9.682, 22.256], [7.716, 0.953, 18.137], [2.38, 2.317, 16.3], [0.131, 2.683, 22.252], [4.075, 0.773, 14.896], [7.968, 4.433, 23.354], [1.245, 0.932, 21.964], [1.122, 2.837, 17.916], [0.133, 6.184, 22.255], [5.082, 2.562, 20.133], [6.285, 6.268, 18.442], [3.976, 7.938, 21.774], [4.008, 2.682, 23.723], [3.006, 0.189, 17.633], [8.372, 8.889, 15.18], [2.527, 7.712, 13.366], [3.754, 6.481, 14.121], [5.53, 2.787, 16.456], [9.19, 4.502, 16.35], [2.444, 7.769, 17.833], [4.288, 7.973, 16.159], [4.406, 9.071, 12.292], [7.586, 7.946, 18.106], [5.903, 5.648, 14.608], [-0.124, 7.991, 18.043], [1.84, 0.603, 14.823], [-0.145, 4.411, 18.266], [-0.328, 7.996, 15.661], [0.232, 1.002, 18.228], [5.998, 9.573, 16.396], [7.862, 6.108, 19.792], [6.534, -0.17, 13.966], [7.999, 4.954, 14.994], [0.915, 7.177, 14.027], [5.452, 6.114, 16.544], [5.578, 10.379, 12.385], [4.146, 1.556, 16.51]]}, "notes_on_the_results": {"known_limit": "Where our DFT code holds a lanthanide's 4f shell in the core, it uses pslibrary's PAW files with an added f projector. That projector was set by agreement with VASP, so a repeat in VASP isn't wholly independent. "}, "run_times": ["melt and quench of 2 cells with the learned potential PET-MAD, 64 runs (168 atoms): 1,987 to 5,715 s each on 4 vCPUs (AMD EPYC, Intel Xeon).", "r²SCAN relaxation in our DFT code, 127 runs (168 atoms): 121 to 622 s each on 16 vCPUs (AMD EPYC, Intel Xeon).", "HSE06 single point in our DFT code, 4 runs (168 atoms): 424 to 1,151 s each on 16 vCPUs (AMD EPYC, Intel Xeon)."]}